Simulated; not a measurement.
{"formula": "Hg2SO4", "space_group": "P2/c", "property": "an error bar on a formation energy", "method": {"name": "BEEF-vdW's ensemble, starting from the crystal as relaxed in r²SCAN+rVV10", "program": "VASP 6.6.1", "settings": {"compare": "elements"}, "run_in": "BEEF-vdW", "as_run": ["Energies in BEEF-vdW, by VASP. Each spread is one standard deviation over its ensemble of functionals, with the structures and densities held.", "The crystal was relaxed again in BEEF-vdW, and its volume grew by 16.3%."], "by_quantity": ["formation energy: BEEF-vdW, with its ensemble's spread"], "in_general": "The crystal, its elements and competing phases are relaxed in BEEF-vdW, which has an ensemble of variants (Wellendorff et al., 2012). All variants are GGAs with the same dispersion, so their spread misses shared errors. Of our 124 nonmagnetic compounds, 65% had a measured enthalpy within one spread. BEEF-vdW's formation enthalpies averaged 0.18 eV per atom too shallow for insulators, 0.12 for carbides, nitrides and borides, and about right for intermetallics. VASP gives the energies, their parts, forces and stresses, and ASE makes the ensemble's members from the parts. Our own scripts step the structures to their minima, take differences between phases, and work out the members' spread and shares."}, "notes": ["Energies in BEEF-vdW, by VASP. Each spread is one standard deviation over its ensemble of functionals, with the structures and densities held.", "It wasn't set against any competing phase."], "structure": {"cell": {"a": 6.309, "b": 4.366, "c": 8.332, "beta": 92.38}, "sites": [["Hg", "4g", 0.3089, 0.061, 0.0267], ["S", "2e", 0, 0.4402, 0.25], ["O", "4g", 0.0025, 0.2343, 0.1043], ["O", "4g", 0.1961, 0.3811, 0.7595]], "relaxed_in": "r²SCAN+rVV10", "starting_structure": "a measured one from the Crystallography Open Database"}, "values": {"formation_energy_in_BEEF-vdW_in_eV_per_atom": "-0.881 (relaxed again to a b axis 9% longer than its ground state's)", "spread_of_the_formation_energy_over_BEEF-vdW's_ensemble_in_eV_per_atom": "0.101 (relaxed again to a b axis 9% longer than its ground state's)"}, "notes_on_the_results": {"notes": ["The crystal was relaxed again in BEEF-vdW, and its volume grew by 16.3%.", "Formation energy: −0.881 eV per atom, with a spread of 0.101, from fcc Hg (space group Fm-3m, not its usual form; BEEF-vdW hardly binds mercury, so this is a much expanded insulator, and not the metal), orthorhombic S₈ (space group Fddd) and O₂ molecules.", "In BEEF-vdW the crystal relaxed again to a b axis 9% longer than its ground state's. So a difference from a value for the ground state's structure may be partly the structure's."], "on_the_method": {"uncertainty_of_the_calculation": {"formation energy": "0.1 eV per atom"}}}, "run_times": {"this_calculation": ["VASP, BEEF-vdW single point (14 atoms, 24 k-points, light settings): 35 s on 16 vCPUs (AMD EPYC).", "The learned potential PET-OMat, finite-difference Hessian to precondition DFT's relaxation, 3 runs (14 atoms): 10 to 13 s each on 4 vCPUs (AMD EPYC), summing to 33 s.", "VASP, BEEF-vdW relaxation, 3 runs (14 atoms): from 2.5 min (18 k-points, 3 steps) to 8.8 min (24 k-points, 10 steps) on 16 vCPUs, summing to 17 min.", "VASP, BEEF-vdW single point with its error ensemble, 3 runs: from 13 s (1 atom, 7×7×7 k-mesh) to 4.4 min (2 atoms, 1 k-point, spin-polarised) on 16 vCPUs, summing to 7.8 min.", "VASP, BEEF-vdW single point with its error ensemble (32 atoms, 32 k-points): 2.8 min on 32 vCPUs (AMD EPYC).", "Together these used 8.2 vCPU-hours."]}}